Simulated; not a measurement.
{"formula": "LaAlS3", "space_group": "P2_1/c", "property": "spin–orbit splittings at the band edges", "method": {"name": "r²SCAN with spin–orbit coupling", "program": "dft", "known_error": "In our tests on 11 semiconductors with no atom heavier than tellurium, r²SCAN's split-off energies were typically 5% under the measured ones (in Carrier and Wei, arXiv:cond-mat/0403409), while its gaps are usually too narrow, and its spin splittings have had only one test against measurement (Sakano et al., arXiv:1205.3005)."}, "notes": ["The bands, and so the gap, were made self-consistent with spin–orbit coupling, with no atom moved.", "The crystal has an inversion, which with time reversal keeps every level twofold, so no band's spins are split.", "Coordinates of k are in the reciprocal axes of the conventional cell.", "The remaining notes are on the crystal's structure and ground state.", "The gap in r²SCAN is typically 20 to 30% too narrow, by our tests."], "caution": "The crystal's structure or ground state is in some doubt; see the notes after the results.", "structure": {"cell": {"a": 8.88, "b": 7.291, "c": 8.169, "beta": 116.09}, "sites": [["La", "4e", 0.1252, 0.223, 0.0587], ["Al", "4e", 0.32, 0.6277, 0.9145], ["S", "4e", 0.0242, 0.5211, 0.7867], ["S", "4e", 0.253, 0.6887, 0.6104], ["S", "4e", 0.3877, 0.1841, 0.4522]], "relaxed_in": "r²SCAN", "starting_structure": "a calculated one from the Alexandria database"}, "values": {"r²SCAN_gap_without_the_coupling_eV": 2.09, "r²SCAN_gap_with_the_coupling_eV": 2.07, "valence_top_at": "Γ", "conduction_bottom_at": "zone-boundary point k = (0.5, 0, 0)", "valence_spin_splitting_meV": 0, "valence_spin_splitting_coefficient_α_eV_Å": 0, "conduction_spin_splitting_meV": 0, "conduction_spin_splitting_coefficient_α_eV_Å": 0}, "ground_state": {"method": "r²SCAN", "program": "dft", "energy_above_hull_meV_per_atom": 92, "magnetic_order": "none"}, "notes_on_the_results": {"notes": ["Without the coupling, neither edge is a threefold level that lies clear of the other bands, so no split-off energy is given.", "The remaining notes are on the crystal's structure and ground state.", "Another structure of this formula, one built by analogy with a form of LaGaS₃, in space group Pna2_1, lies 91 meV per atom below the crystal."]}, "run_times": {"this_property": ["r²SCAN+SOC single point with band energies (20 atoms, 24 k-points, with a search for the band edges over many further k-points): 21 s on 16 vCPUs (AMD EPYC)."]}}